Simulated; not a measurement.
{"material": "amorphous SiO₂/largely crystalline HfO₂ with an oxide layer of 50% Mo and 50% Pr", "family": "dipole layers between amorphous silica and largely crystalline hafnia", "design": {"dopant": "Pr", "codopant": "Mo", "share": 50}, "added_cations_1e14_per_cm2": {"Mo": 3.63, "Pr": 3.63}, "method": "Learned potentials made this structure. NEP89 quenched the two films, and PET-MAD relaxed them, and then, with every mass set to 25 u, melted the middle of the stack at 5000 K, held it at 3200 K for 4.5 ps, cooled it to 1400 K in 9 ps and then to 100 K, and relaxed it. r²SCAN in our DFT code at 500 eV (PAW, Γ point, dipole correction) then relaxed it for up to 12 steps, towards 0.12 eV/Å. Atoms tagged 0 stayed where the potentials put them, and those tagged 2 moved as one body. The undoped stacks' and crystalline oxides' values were calculated beforehand in our DFT code, with the same PAW files. A threshold shift is the vacuum step of a blank, which is the same stack with a layer of HfO₂, less this stack's. The learned potential is poor for open 4f shells, so it melted La in place of Pr, and only the DFT relaxation tells the two apart. There Pr is trivalent, with its 4f electrons held in the core, so their levels are left out of the gap.", "check_against_measurements": "This method missed its check: for six elements, differences between mean shifts were 0.32 V off, where 0.25 was allowed and predicting no change gives 0.44. That supports a large change's direction, and not its size. The other quantities are unchecked. No measured shift was compared for Mo. No measured shift was compared for Pr.", "limits": "There is no silicon channel, gate metal or fixed charge, and the layer was put at the interface by hand. The potentials have no explicit long-range electrostatics. PET-MAD's energies favour large dipoles more than r²SCAN's do, so it probably exaggerates differences between layers. The slab's free faces can set its gap. The melt's height is fixed by an assumed volume for each oxide, which the added thickness mostly repeats.", "note": "This is one small glass. Its step scatters from glass to glass by 0.6 to 1.2 V, depending on the layer, so only the mean of many is a prediction. A state's shares are as our DFT code divides it among the atoms, and another division would give other shares.", "caution": "Some of these results are doubtful; see the notes after them.", "zero_of_the_shifts": "The blank only adds HfO₂ to HfO₂, which should shift nothing, yet its vacuum step lies 0.26 ± 0.05 V from that of the stack with no layer, for an unknown cause. So the zero of these shifts is unsure by about that much, and those from the blank were mostly more negative than the measured ones.", "threshold_shift_of_all_cells_V": {"mean": -0.447, "standard_error": 0.077, "cells": 127, "mean_from_the_stack_with_no_layer": -0.185}, "r2SCAN": {"vacuum_step_hafnia_less_silica_eV": -0.649, "slab_gap_eV": 2.136, "highest_filled_state_shares": {"O": 0.95, "Si": 0.0, "Hf": 0.04, "Mo": 0.0, "Pr": 0.01}, "lowest_empty_state_shares": {"O": 0.37, "Si": 0.02, "Hf": 0.0, "Mo": 0.61, "Pr": 0.01}, "threshold_shift_V": -0.779, "largest_force_left_eV_per_angstrom": 1.567, "dopants": {"Mo": {"effective_coordination_number": 4.08, "oxygen_bond_angstrom": 1.795, "share_of_its_oxygens_on_Si": 0.24, "share_of_its_oxygens_on_Hf": 0.24}, "Pr": {"effective_coordination_number": 5.55, "oxygen_bond_angstrom": 2.42, "share_of_its_oxygens_on_Si": 0.21, "share_of_its_oxygens_on_Hf": 0.37}}, "Si_O_Si_bridges": 44, "oxygens_on_one_Si": 8, "O_O_bonds": 0}, "structure_from_the_learned_potentials": {"cell_angstrom": [10.5, 10.5, 30.0], "elements": "O Si Si Si O O O Si O O O Si Si O Si O Si Si Si O Si O O Si O O O Si Si O O O O O Si O O Si O O Si O O O O Si O O Si O O O O Si O Si O O O Si Si O O Si O O O O O O O O O O O O O O O Hf O O O Hf O O O Hf O O Hf O Hf O O O O Hf O O O Hf O O Hf O O Hf Hf Hf O O O Hf O Hf O O O O O Hf Hf Hf Hf O O O Hf Hf O O Hf O O O Hf Hf Hf O Hf O O O O O O Mo Pr Pr O Pr O O O O O O O O Pr Mo O Mo Mo O O O O O", "tags": "00111100000110111001000110100110001110100111110011010100111110001101111012212111111212121221211121122221122121122121221212122111122212221121222111111111111111111111111111", "positions_angstrom": [[3.377, 3.662, 5.803], [4.443, 4.417, 6.787], [7.042, 6.463, 8.964], [5.644, 2.07, 11.367], [7.329, 7.141, 12.478], [1.177, 5.833, 11.519], [4.053, 10.207, 8.252], [3.452, 9.07, 7.249], [10.32, 10.194, 5.617], [0.429, 7.787, 6.9], [9.6, 4.135, 7.115], [3.354, 9.195, 12.026], [4.961, 10.072, 9.615], [0.727, 4.237, 5.16], [4.136, 4.992, 14.089], [5.077, 1.006, 10.326], [0.874, 7.389, 11.259], [1.226, 7.245, 8.249], [0.24, 4.218, 8.233], [3.044, 4.599, 12.965], [5.361, 7.169, 6.732], [0.87, 9.965, 8.072], [9.397, 2.346, 5.126], [8.559, 8.165, 12.498], [0.462, 1.333, 10.05], [4.699, 8.564, 6.345], [7.264, 2.183, 11.499], [9.644, 3.925, 5.528], [10.428, 0.563, 8.747], [2.044, 8.273, 11.96], [9.104, 10.151, 9.215], [4.219, 6.012, 6.664], [7.773, 5.666, 7.759], [6.551, 6.678, 5.74], [0.264, 2.786, 10.767], [4.978, 3.427, 10.881], [10.133, 3.764, 9.637], [0.819, 9.331, 6.572], [7.192, 4.096, 19.03], [2.749, 7.837, 8.087], [1.814, 3.294, 6.006], [8.027, 7.568, 9.673], [6.957, 1.393, 19.263], [3.083, 0.253, 12.433], [5.416, 5.628, 13.337], [2.384, 4.77, 11.522], [6.019, 4.172, 6.395], [0.948, 5.666, 8.345], [7.966, 9.224, 9.896], [6.512, 9.684, 9.369], [9.992, 1.498, 7.494], [9.966, 7.628, 11.968], [1.41, 1.772, 5.596], [4.702, 4.556, 9.765], [2.364, 9.515, 6.121], [7.235, 5.285, 6.25], [4.303, 8.948, 13.376], [1.727, 3.325, 11.166], [0.734, 7.784, 9.703], [8.186, 3.148, 12.484], [7.024, 5.785, 13.3], [4.112, 3.984, 8.312], [5.928, 7.349, 8.259], [10.37, 1.303, 5.912], [6.12, 5.382, 9.775], [9.714, 2.77, 12.002], [1.483, 3.366, 7.604], [8.108, 9.433, 11.538], [4.21, 9.058, 10.651], [7.728, 4.672, 12.322], [3.438, 5.342, 10.415], [8.346, 4.826, 5.133], [1.733, 1.482, 21.131], [3.432, 5.361, 23.056], [10.43, 0.11, 23.053], [8.692, 4.021, 21.017], [6.93, 7.889, 22.866], [5.135, 1.504, 21.173], [3.269, 4.214, 19.148], [3.435, 8.139, 20.709], [5.178, 6.758, 21.225], [0.3, 5.95, 15.005], [5.267, 9.272, 20.825], [10.431, 3.887, 24.442], [5.223, 4.014, 20.771], [8.68, 2.594, 24.813], [8.679, 6.746, 21.165], [1.681, 1.224, 23.336], [8.011, 2.716, 14.024], [5.18, 7.846, 24.822], [3.432, 3.886, 24.439], [6.865, 9.415, 18.721], [5.183, 1.223, 23.336], [1.673, 6.764, 21.183], [10.382, 9.584, 19.121], [3.434, 0.892, 15.133], [3.43, 2.635, 22.853], [8.734, 0.314, 19.575], [5.985, 10.406, 14.841], [1.685, 5.034, 24.873], [3.431, 0.108, 23.05], [8.681, 6.479, 23.353], [1.68, 2.593, 24.807], [9.234, 2.164, 16.66], [1.653, 5.505, 19.548], [8.681, 10.29, 24.87], [10.432, 5.363, 23.061], [6.875, 7.984, 20.748], [10.43, 9.143, 24.449], [1.621, 0.227, 19.469], [3.48, 6.736, 19.259], [5.181, 2.592, 24.808], [10.424, 2.639, 22.855], [8.741, 5.458, 19.448], [5.182, 5.033, 24.872], [10.398, 8.157, 20.692], [10.422, 7.89, 22.867], [8.678, 7.847, 24.828], [3.324, 6.213, 14.926], [6.93, 2.637, 22.854], [10.455, 6.823, 19.203], [8.68, 1.227, 23.339], [6.978, 2.89, 20.693], [5.183, 6.475, 23.35], [6.932, 3.886, 24.441], [8.656, 1.474, 21.224], [5.218, 4.659, 17.457], [3.48, 1.643, 19.142], [5.073, 0.306, 19.497], [3.431, 9.142, 24.445], [6.933, 5.362, 23.058], [1.682, 10.289, 24.867], [10.443, 2.961, 20.77], [5.18, 10.289, 24.868], [1.678, 7.847, 24.82], [8.683, 5.035, 24.874], [5.161, 5.434, 19.301], [3.415, 2.914, 20.755], [6.931, 9.141, 24.448], [1.69, 4.056, 21.059], [1.681, 6.476, 23.35], [6.932, 0.109, 23.053], [3.429, 7.887, 22.865], [10.48, 4.307, 19.216], [7.633, 5.785, 14.798], [10.346, 1.554, 19.341], [1.633, 9.257, 20.932], [4.422, 0.314, 13.888], [9.025, 7.34, 16.036], [8.338, 0.464, 14.204], [6.072, 8.065, 16.422], [7.264, 4.037, 16.52], [8.18, 9.963, 16.434], [1.445, 0.884, 17.368], [4.52, 3.79, 15.052], [8.773, 8.671, 14.006], [8.543, 9.267, 20.835], [0.115, 0.686, 14.762], [3.378, 9.615, 19.206], [1.877, 5.387, 17.314], [3.471, 3.103, 17.033], [6.464, 9.648, 16.92], [5.191, 0.378, 17.313], [0.382, 1.713, 16.182], [1.744, 6.406, 15.872], [8.652, 5.604, 17.353], [5.22, 1.684, 12.91], [1.275, 7.98, 16.387], [6.871, 6.669, 19.24], [1.335, 3.118, 15.756]]}, "structure_after_r2SCAN": {"cell_angstrom": [10.5, 10.5, 30.0], "elements": "O Si Si Si O O O Si O O O Si Si O Si O Si Si Si O Si O O Si O O O Si Si O O O O O Si O O Si O O Si O O O O Si O O Si O O O O Si O Si O O O Si Si O O Si O O O O O O O O O O O O O O O Hf O O O Hf O O O Hf O O Hf O Hf O O O O Hf O O O Hf O O Hf O O Hf Hf Hf O O O Hf O Hf O O O O O Hf Hf Hf Hf O O O Hf Hf O O Hf O O O Hf Hf Hf O Hf O O O O O O Mo Pr Pr O Pr O O O O O O O O Pr Mo O Mo Mo O O O O O", "tags": "00111100000110111001000110100110001110100111110011010100111110001101111012212111111212121221211121122221122121122121221212122111122212221121222111111111111111111111111111", "positions_angstrom": [[3.377, 3.662, 5.803], [4.443, 4.417, 6.787], [7.047, 6.465, 8.959], [5.667, 2.056, 11.362], [7.391, 7.083, 12.408], [1.232, 5.832, 11.6], [4.053, 10.207, 8.252], [3.452, 9.07, 7.249], [10.32, 10.194, 5.617], [0.429, 7.787, 6.9], [9.6, 4.135, 7.115], [3.375, 9.194, 11.988], [4.981, 10.05, 9.599], [0.727, 4.237, 5.16], [4.18, 4.901, 14.031], [5.119, 0.956, 10.355], [0.898, 7.375, 11.276], [1.226, 7.245, 8.249], [0.24, 4.218, 8.233], [3.118, 4.399, 12.912], [5.361, 7.169, 6.732], [0.87, 9.965, 8.072], [9.397, 2.346, 5.126], [8.561, 8.186, 12.456], [0.449, 1.326, 10.05], [4.699, 8.564, 6.345], [7.28, 2.104, 11.535], [9.644, 3.925, 5.528], [10.428, 0.563, 8.747], [2.066, 8.278, 11.94], [9.103, 10.148, 9.176], [4.219, 6.012, 6.664], [7.773, 5.666, 7.759], [6.551, 6.678, 5.74], [0.254, 2.782, 10.759], [5.034, 3.402, 10.816], [10.11, 3.754, 9.627], [0.819, 9.331, 6.572], [7.421, 3.691, 18.807], [2.749, 7.837, 8.087], [1.814, 3.294, 6.006], [8.057, 7.566, 9.619], [6.847, 1.077, 19.204], [3.063, 0.263, 12.331], [5.43, 5.576, 13.254], [2.407, 4.731, 11.516], [6.019, 4.172, 6.395], [0.948, 5.666, 8.345], [7.969, 9.217, 9.847], [6.522, 9.672, 9.295], [9.992, 1.498, 7.494], [9.996, 7.651, 11.985], [1.41, 1.772, 5.596], [4.716, 4.559, 9.757], [2.364, 9.515, 6.121], [7.235, 5.285, 6.25], [4.283, 9.009, 13.349], [1.728, 3.325, 11.086], [0.737, 7.753, 9.714], [8.215, 3.034, 12.541], [7.042, 5.739, 13.237], [4.112, 3.984, 8.312], [5.928, 7.349, 8.259], [10.37, 1.303, 5.912], [6.126, 5.394, 9.771], [9.744, 2.75, 12.017], [1.483, 3.366, 7.604], [8.088, 9.406, 11.473], [4.243, 9.02, 10.622], [7.75, 4.563, 12.357], [3.461, 5.336, 10.426], [8.346, 4.826, 5.133], [1.62, 1.461, 21.074], [3.309, 5.324, 22.956], [10.308, 0.073, 22.953], [8.564, 3.99, 20.979], [6.808, 7.851, 22.766], [5.021, 1.471, 21.084], [3.121, 4.134, 19.042], [3.286, 8.08, 20.657], [4.988, 6.687, 21.109], [0.287, 5.699, 14.889], [5.097, 9.228, 20.91], [10.309, 3.85, 24.342], [5.179, 3.928, 20.572], [8.557, 2.556, 24.713], [8.561, 6.74, 21.068], [1.558, 1.187, 23.236], [8.029, 2.603, 14.086], [5.058, 7.809, 24.721], [3.309, 3.849, 24.339], [6.06, 8.945, 18.606], [5.06, 1.186, 23.236], [1.527, 6.721, 21.077], [10.328, 9.548, 19.04], [3.279, 0.983, 15.051], [3.307, 2.598, 22.752], [8.751, 0.357, 19.36], [5.83, 10.473, 14.811], [1.562, 4.996, 24.773], [3.308, 0.071, 22.95], [8.558, 6.442, 23.253], [1.558, 2.556, 24.706], [8.988, 1.444, 16.773], [1.521, 5.461, 19.448], [8.559, 10.253, 24.77], [10.309, 5.326, 22.96], [6.7, 7.899, 20.64], [10.307, 9.106, 24.348], [1.563, 0.147, 19.449], [3.301, 6.69, 19.155], [5.058, 2.555, 24.708], [10.301, 2.601, 22.755], [8.62, 5.357, 19.35], [5.059, 4.995, 24.771], [10.231, 8.102, 20.578], [10.299, 7.853, 22.767], [8.556, 7.81, 24.728], [3.282, 6.093, 14.795], [6.807, 2.599, 22.753], [10.32, 6.777, 19.088], [8.558, 1.189, 23.238], [6.914, 2.772, 20.536], [5.061, 6.438, 23.249], [6.81, 3.848, 24.341], [8.651, 1.429, 21.06], [5.202, 4.476, 17.492], [3.33, 1.55, 19.09], [4.933, 0.188, 19.484], [3.308, 9.104, 24.345], [6.81, 5.324, 22.958], [1.56, 10.251, 24.767], [10.353, 2.94, 20.682], [5.057, 10.251, 24.768], [1.556, 7.81, 24.72], [8.56, 4.997, 24.774], [4.914, 5.411, 19.228], [3.302, 2.858, 20.67], [6.809, 9.104, 24.347], [1.588, 4.036, 20.983], [1.559, 6.439, 23.25], [6.809, 0.071, 22.953], [3.306, 7.849, 22.764], [10.382, 4.261, 19.129], [7.602, 5.78, 14.75], [10.39, 1.576, 19.154], [1.489, 9.209, 20.9], [4.318, 0.409, 13.829], [9.066, 7.256, 15.932], [8.218, 0.354, 14.677], [4.908, 8.187, 16.168], [7.182, 3.984, 16.414], [7.707, 9.299, 16.49], [1.454, 0.419, 17.288], [4.62, 3.756, 15.046], [8.733, 8.704, 13.964], [8.31, 9.213, 20.452], [0.123, 0.618, 14.809], [3.259, 9.508, 19.16], [1.832, 5.367, 17.201], [3.478, 2.914, 16.989], [5.875, 9.425, 16.867], [4.994, 0.48, 17.264], [0.298, 1.403, 16.363], [1.689, 6.303, 15.722], [8.496, 5.59, 17.286], [5.136, 1.785, 12.895], [1.088, 7.876, 16.154], [6.735, 6.411, 19.241], [1.127, 2.938, 16.165]]}, "notes_on_the_results": {"known_limit": "Where our DFT code holds a lanthanide's 4f shell in the core, it uses pslibrary's PAW files with an added f projector. That projector was set by agreement with VASP, so a repeat in VASP isn't wholly independent. "}, "run_times": ["melt and quench of 2 cells with the learned potential PET-MAD, 64 runs (170 atoms): 4,188 to 8,327 s each on 4 vCPUs (AMD EPYC).", "r²SCAN relaxation in our DFT code, 128 runs (170 atoms): 178 to 1,289 s each on 16 vCPUs (AMD EPYC, Intel Xeon).", "HSE06 single point in our DFT code, 4 runs (170 atoms): 519 to 1,327 s each on 16 vCPUs (AMD EPYC, Intel Xeon)."]}